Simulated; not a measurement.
{"material": "amorphous Si₉₂H₈ at 2.391 g/cm³", "family": "covalent amorphous films", "design": {"base": "Si", "second": "H", "second_percent": 8, "third": null, "third_percent": 0, "fourth": null, "fourth_percent": 0, "packing": 104}, "nominal_atomic_percent": {"H": 8.0, "Si": 92.0}, "method": "Learned potentials (NEPs) cooled 6 melts of about 105 atoms (starting temperature 2000 to 2200 K) at 4.3 to 310 K/ps, at the design's density. Of several coolings of each, the amorphous one of lowest energy was annealed by the learned potential PET-MAD. The amorphous ones were 6 from NEP89. r²SCAN+rVV10 then relaxed each glass's atoms at 0 K. Springs hindered gas molecules from forming while it was hot, and where there is Si they also hinder any O from bonding to C or H. The density is an input. So fast a quench leaves far more dangling bonds than a real film has, and the composition may really crystallise or unmix. VASP then calculated the cells in r²SCAN+rVV10 at one k-point, without spin. A cell counts as relaxed if no force is over 0.15 eV/Å. A learned potential proposes how the ions follow a strain or a field, and directions in which it slides are pinned. That can leave one cell's modulus a fifth too high. The moduli are Voigt's averages, an upper bound. Neighbours are counted within 0.4 Å of the sum of their covalent radii but not across four-membered rings, and their means are over the atoms other than hydrogen. The mean bond length averages each kind of bond's median, and leaves out bonds to hydrogen. The formation energy is from the elements' crystals and molecules, whose runs had their own cutoff and k-meshes, with no correction. The electrons' responses are plain r²SCAN's. The spectrum is of independent electrons on a finer mesh, with the empty bands raised by HSE06's shift. The index is at 633 nm, from ε∞ in a finite field, with that spectrum's dispersion. A defect's absorption can pull a cell's index below √ε∞.", "check_against_measurements": {"summary": "Against measurements on deposited films, at their measured densities, this method's mean error, and its root-mean-square error in a change, were: Young's modulus 15% high and 31% (9 cases, and 4 with no value); index 31% high and 76% (10 cases, and 7 with no value); dielectric constant κ 4% low and 23% (13 cases, and 1 with no value). Over amorphous materials of all sorts, they were 1% high and 2% for 50 bond lengths, and 1% high and 13% for 53 coordination numbers. The index did no better than predicting no change. No formation energy or thermal conductivity was compared.", "properties": {"Young's modulus": {"bar": "missed, with an error in a change of 31%, against a bar of 22% and 143% for predicting no change", "least_change_taken_as_resolved": "37%"}, "dielectric constant κ": {"bar": "missed, with an error in a change of 23%, against a bar of 15% and 40% for predicting no change", "least_change_taken_as_resolved": "27%"}, "mean bond length": {"bar": "missed, with an error in a change of 2.7% among films, against a bar of 2% and 22% for predicting no change", "least_change_taken_as_resolved": "4%"}, "mean coordination number": {"bar": "missed, with an error in a change of 13% (15% among films), against a bar of 10% and 69% for predicting no change", "least_change_taken_as_resolved": "17%"}}, "failed": {"refractive index": "an error in a change of 76%, against a bar of 3.5% and 18% for predicting no change"}}, "caution": "Some of these results are doubtful; see the notes after them.", "density_g_per_cm3": {"mean": 2.391, "standard_error": 0.0, "cells": 6}, "youngs_modulus_gpa": {"mean": 115.505, "standard_error": 1.835, "cells": 6}, "refractive_index": {"mean": 4.345, "standard_error": 0.031, "cells": 3}, "static_dielectric_constant": {"mean": 17.075, "standard_error": 0.528, "cells": 3}, "mean_coordination": {"mean": 4.005, "standard_error": 0.006, "cells": 6}, "mean_bond_length_angstrom": {"mean": 2.33, "standard_error": 0.001, "cells": 6}, "formation_energy_ev_per_atom": {"mean": 0.259, "standard_error": 0.006, "cells": 6}, "pressure_gpa": {"mean": 4.042, "standard_error": 0.146, "cells": 6}, "reuss_lower_bound_on_youngs_modulus_gpa": 112.87, "neighbours": {"H": {"Si": {"number": 1.02, "median_distance_angstrom": 1.497}}, "Si": {"H": {"number": 0.088, "median_distance_angstrom": 1.497}, "Si": {"number": 3.917, "median_distance_angstrom": 2.33}}}, "notes_on_the_results": {"remarks": ["Cell 1 gave no response to a field. Its ε∞ was very uneven or far too large, as a level in the gap can make it, and is left out.", "Cell 3's response to a field is kept, but is doubtful. Its gap in r²SCAN is under 0.25 eV on the spectrum's finer mesh, and defect levels often inflate such a cell's ε∞, which here is 16.3.", "Where a cell's gap on that mesh is over 0.25 eV, ε∞ is 15.9, 14.4.", "HSE06's highest filled and lowest empty levels at Γ, which may be a defect's, lie 0.43, 0.75, 0.57, 1.16 eV apart in the cells. It puts the six levels on each side of the gap 0.34 eV further apart, on average, than r²SCAN does.", "The cells' own indices are 4.390, 4.286, 4.358.", "These cells' mean spectrum absorbs at the index's wavelength (α is about 100,000 cm⁻¹), so that figure is the real part."]}, "run_times": ["melt and quenches on learned NEPs in LAMMPS, and an anneal on PET-MAD-S 1.6, 6 runs (103 to 110 atoms): 2,715 to 2,882 s each on 4 vCPUs (Intel Xeon).", "r²SCAN+rVV10 relaxation in VASP, 6 runs (103 to 110 atoms): 167 to 583 s each on 16 vCPUs (AMD EPYC, Intel Xeon).", "r²SCAN response to a field in VASP, 4 runs (103 to 110 atoms): 1,046 to 2,954 s each on 16 vCPUs (AMD EPYC, Intel Xeon).", "r²SCAN+rVV10 force constants in VASP, 4 runs (103 to 110 atoms): 276 to 461 s each on 16 vCPUs (Intel Xeon).", "r²SCAN+rVV10 elastic constants in VASP, 6 runs (103 to 110 atoms): 373 to 828 s each on 16 vCPUs (AMD EPYC, Intel Xeon).", "HSE06 levels in VASP, 4 runs (103 to 110 atoms): 56 to 117 s each on 16 vCPUs (AMD EPYC, Intel Xeon).", "r²SCAN optical spectrum in VASP, 4 runs (103 to 110 atoms): 277 to 757 s each on 16 vCPUs (AMD EPYC)."]}